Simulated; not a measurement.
{"material": "amorphous Ni₆₂Zr₂₅Si₁₃", "nominal_atomic_percent": {"Ni": 62.0, "Si": 13.0, "Zr": 25.0}, "how_its_cells_were_made": "The learned potential PET-MAD-S 1.6 cooled 6 melts of about 100 atoms (starting temperature 1900 to 2300 K) at 21 to 25 K/ps, with its pressure corrected to DFT's, to 45% of their starting temperature, and then to 300 K in a few ps. VASP, in r²SCAN at one k-point, without spin, then relaxed each glass's atoms and volume at 0 K. So fast a quench leaves more disorder than a real glass has, and the composition may really crystallise or unmix.", "cell": "Number 6 of 6. One cell's values scatter about the glass's.", "atoms_in_the_cell": {"Ni": 62, "Si": 13, "Zr": 25}, "structure": {"method": "A learned potential's quench, relaxed in r²SCAN by VASP.", "cubic_cell_side_angstrom": 11.066, "positions_angstrom": {"Ni": [[8.32, 7.21, 9.3], [1.55, 9.49, 4.39], [4.13, 6.52, 5.31], [4.65, 3.51, 9.84], [1.48, 8.96, 10.42], [5.24, 7.16, 7.55], [5.08, 10.05, 7.67], [1.99, 2.07, 9.92], [4.56, 4.85, 7.31], [2.56, 10.72, 0.55], [5.65, 3.37, 3.71], [10.27, 5.81, 10.47], [1.4, 5.02, 4.32], [9.07, 5.09, 8.5], [10.42, 3.29, 4.35], [8.42, 7.75, 4.9], [3.68, 8.29, 3.19], [0.09, 3.11, 0.15], [9.24, 1.68, 11.01], [5.89, 7.29, 9.94], [10.61, 1.74, 2.17], [1.1, 1.43, 7.52], [9.52, 0.04, 3.38], [7.22, 0.14, 3.07], [7.96, 6.67, 7.09], [8.26, 3.88, 6.59], [0.6, 7.83, 6.01], [10.83, 7.28, 3.78], [3.57, 2.13, 4.61], [5.77, 7.56, 1.43], [1.63, 3.41, 6.14], [5.56, 0.97, 9.12], [5.97, 7.4, 3.76], [5.49, 3.54, 1.22], [10.25, 9.46, 4.73], [10.66, 6.77, 8.1], [6.9, 0.29, 0.63], [5.02, 5.53, 0.23], [1.47, 2.87, 3.27], [1.76, 6.43, 2.32], [0.83, 10.15, 6.62], [5.91, 3.08, 6.04], [8.65, 6.18, 3.21], [5.34, 1.29, 2.69], [1.7, 6.49, 9.5], [5.55, 9.66, 3.87], [11.0, 10.32, 8.81], [3.44, 8.24, 8.78], [0.21, 0.16, 0.09], [2.7, 4.18, 8.7], [7.52, 8.91, 10.97], [9.96, 7.19, 1.55], [5.03, 10.0, 1.61], [7.38, 10.71, 7.04], [6.97, 2.59, 10.35], [2.9, 0.3, 6.04], [8.12, 4.03, 4.04], [8.98, 2.59, 8.56], [6.62, 5.28, 2.58], [6.39, 8.58, 5.93], [3.52, 2.85, 2.3], [9.78, 0.58, 7.16]], "Si": [[6.9, 8.62, 8.2], [2.06, 7.22, 4.34], [7.91, 10.01, 4.92], [4.01, 6.0, 9.29], [1.21, 8.41, 8.16], [8.99, 3.87, 10.54], [9.19, 10.89, 1.18], [3.81, 4.19, 5.29], [0.84, 6.9, 0.45], [6.99, 1.91, 7.61], [10.84, 1.43, 9.31], [10.43, 2.78, 6.59], [1.67, 1.75, 1.23]], "Zr": [[0.5, 9.33, 2.1], [10.0, 5.62, 5.65], [2.45, 4.44, 0.28], [8.38, 1.68, 5.09], [7.72, 6.06, 0.51], [7.98, 8.72, 2.46], [10.63, 4.71, 2.16], [0.62, 0.97, 4.81], [6.65, 4.64, 8.69], [2.61, 10.78, 8.79], [9.49, 8.9, 7.08], [3.52, 8.9, 6.05], [4.4, 1.46, 0.3], [4.13, 5.5, 2.84], [3.4, 7.8, 0.58], [10.05, 8.59, 10.45], [7.78, 2.6, 1.93], [0.29, 4.15, 8.76], [3.2, 11.0, 3.08], [2.13, 5.99, 6.89], [5.21, 9.75, 10.21], [5.48, 0.5, 5.39], [3.86, 2.27, 7.53], [8.21, 0.04, 9.41], [6.51, 5.59, 5.36]]}}, "density": {"method": "The volume that VASP's r²SCAN gave after the learned potential's quench.", "known_error": "Against 31 measured amorphous metals it was 3% high on average, and its root-mean-square error in a change was 9%.", "g_per_cm3": 7.7}, "resistivity": {"method": "Calculated by the Kubo–Greenwood formula, in r²SCAN without spin, by our plane-wave PAW DFT code, at 500 eV on a shifted 3×3×3 mesh. The formula's delta function is broadened to a half-width of 0.1 eV at 1/e of its height. The conductivity is averaged over the axes. The structure is VASP's relaxed one, with no thermal motion, so the temperature enters only by the Fermi function. Spin–orbit coupling, localisation beyond the cell, and a real sample's impurities, voids and surfaces are left out.", "known_error": "It narrowly missed our bar on 93 measured amorphous metals with under 40% of Mn, Fe and Co. It was about 10% low on average, and the root-mean-square error of the logarithm was 26% (32% among films), against 53% for one constant. By a split made afterwards, the 71 that are based on transition metals give 21% against 28%, with 83% of clearly different pairs in the right order, where our bar is 85%. All ten that measure over 300 µΩ cm came out at 0.4 to 0.7 of that. Only one of the 93 held nitrogen, and none was a boride or phosphide of an early transition metal.", "at_300_k_microohm_cm": 168.0, "at_other_broadenings_microohm_cm": {"0.05 eV": 171.0, "0.2 eV": 163.0, "0.4 eV": 164.0}, "notes_on_the_results": {"cautions": ["Among the checked alloys that were calculated at 100 to 200 µΩ cm, one constant did as well as this method (22%), so a small difference from another such alloy may not be real."]}}, "density_of_states": {"method": "Our sums over the same levels, in r²SCAN without spin, by our plane-wave PAW DFT code, each broadened by exp(−x²/s²) with s = 0.15 eV, and counting both spins.", "known_error": "It wasn't checked against measurements. A measured Sommerfeld coefficient is larger than the bare one, by the electrons' coupling to vibrations and spins.", "at_the_fermi_level_per_ev_and_atom": 0.67}, "run_times": ["r²SCAN ground state and Kubo–Greenwood sums in our DFT code (100 atoms): 245 s on 16 vCPUs (AMD EPYC)."]}